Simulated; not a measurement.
{"formula": "Y3ONS2", "space_group": "C2/m", "property": "point defect", "of": {"defect": "Zr on Y's site", "site": ["Y", "4i", 0.3895, 0, 0.0555]}, "method": {"name": "HSE06 supercell at one k-point, with the atoms held where r²SCAN left them after a search in PBEsol, and corrected for its size", "program": "VASP 6.6.1, with our DFT code for the band gap and the permittivities, and pydefect 0.10.1 for the correction"}, "notes": ["Charges from +1 to −1 were calculated, in a supercell of 56 atoms whose images lie 9.5 Å apart. There, at one mean-value k-point, away from Γ, VASP relaxed twelve defect structures with PBEsol, and then, with r²SCAN, the best at each charge that the defect held. A relaxation stops, often at its first step in the second functional, once it is predicted to gain under 4 meV more in the first or 8 meV in the second, and that gain is counted. One that runs out of steps may have up to 50 meV left. The size correction (after Kumagai and Oba) uses a static permittivity of 12.4 to 14.9 by axis. Of three sites it is on the one that is lowest at a charge of +1, by 0.37 and 0.39 eV in PBEsol. Its other charges were started only there, and on another site its levels may differ.", "Only the nearest neighbours are listed, so longer bonds may be left out.", "The remaining notes are on the crystal's structure and ground state.", "The gap in r²SCAN is typically 20 to 30% too narrow, by our tests."], "caution": "Some of these results are doubtful; see the notes after them.", "values": {"host_band_gap_eV": 3.24, "stable_charges": [1, 0], "further_charges_may_be_stable": true, "transition_levels": [{"charges": "+1/0", "above_valence_band_eV": 3.16, "below_conduction_band_eV": 0.07, "kind": "shallow donor"}]}, "structure": {"cell": {"a": 15.134, "b": 3.825, "c": 9.522, "beta": 99.54}, "sites": [["Y", "4i", 0.0524, 0, 0.2625], ["Y", "4i", 0.1967, 0, 0.672], ["Y", "4i", 0.3895, 0, 0.0555], ["O", "4i", 0.4599, 0, 0.8613], ["N", "4i", 0.0951, 0, 0.8055], ["S", "4i", 0.2152, 0, 0.1519], ["S", "4i", 0.3648, 0, 0.5302]], "relaxed_in": "r²SCAN", "starting_structure": "a calculated one, made by putting other elements into a structure from the Materials Project or the Crystallography Open Database and relaxing it with the learned potential PET-OMat"}, "ground_state": {"method": "r²SCAN", "program": "our DFT code", "energy_above_hull_meV_per_atom": 7, "magnetic_order": "none"}, "notes_on_the_results": {"notes": ["VASP then ran HSE06 on two of the defect's structures and on the perfect cell, with the atoms held. Those are the states that were stable in r²SCAN or might become so, with any other spin that lay lowest in PBEsol but that neither of the two could hold, and the hybrid hasn't tested any other charge. The valence-band top is the perfect cell's highest level, moved by r²SCAN's step from its k-point to the true top, and the gap of 3.2 eV is HSE06's by our DFT code.", "As the Fermi level rises through the gap, the defect's charge goes from +1 to 0. (+1/0) is shallow: no deeper state of its electron was found, and a hydrogen-like model with a calculated band mass of 1.1 free-electron masses binds it by roughly 0.073 eV. No negative state was found to be stable in the gap.", "Counting from the valence-band top, the study from r²SCAN's energies, in the same gap, has (+1/0) shallow, about 0.073 eV from the conduction-band bottom by a hydrogen-like model.", "At a charge of +1, it has 2 N at 2.10 Å, 2 O at 2.14 Å and 3 S at 2.95 to 3.07 Å, where Y had 2 O at 2.28 Å, 2 N at 2.32 Å and 3 S at 2.93 to 3.01 Å.", "In HSE06 some of the charge is in a band at a charge of 0, so that state is left out.", "Where Zr has a partly filled d or f shell, its levels are less sure, since its structures and spins come from semilocal functionals, and a hybrid too can misplace such a shell. At a charge of −1 the extra electrons spread widely from each of the search's usual starting structures that settled in PBEsol, whose conduction band lies too low. So four distorted starting structures were relaxed again at a k-point where that band lies 0.36 eV higher. None gave a settled structure with those electrons localised in the gap. A DX centre isn't ruled out.", "These further numbers aren't settled. A state at a charge of 0 isn't counted, since some of the charge is in a band. If it is counted, then by HSE06's own states, at +1 and 0, (+1/0) lies 0.08 eV below the conduction-band bottom. The energy of so spread an electron depends on the cell. At its one k-point, the perfect crystal's lowest empty level lies 0.18 eV above the conduction-band bottom, and the electron gains up to 0.12 eV by exchange with itself.", "A shallow level's depth isn't the hybrid's own, since the model takes its mass and permittivity from the study in r²SCAN. HSE06 often makes so wide a gap too narrow, by a few tenths of an eV or, in the widest, by over 2 eV, so levels may lie further from one edge or both than is given, and one just inside the true gap may be missed."], "on_the_method": {"known_error": "Twenty donors' levels were 0.13 eV from measured ones on average, but the eight deeper than 0.1 eV were 0.3 off and the worst 1.2."}}, "run_times": {"this_property": ["Our DFT code, r²SCAN single point (14 atoms, 36 k-points): 8 s on 4 vCPUs (AMD EPYC).", "Our DFT code, HSE06 single point with band energies (14 atoms, 36 k-points, bands at 3 k-points): 80 s on 16 vCPUs (AMD EPYC).", "Our DFT code, r²SCAN single point with band energies (14 atoms, 81 k-points, bands at 4 k-points): 13 s on 4 vCPUs (AMD EPYC).", "Our DFT code, r²SCAN DFPT Γ-point phonons, permittivity and Born charges with their ground state (14 atoms, 60 k-points, further k-points of its own for the field's response): 60 s on 16 vCPUs (AMD EPYC).", "pydefect, finite-size charge corrections, 12 runs: 2 to 3 s each on 4 vCPUs, summing to 33 s.", "Its runs, timed or not, include those on the perfect crystal, and the semilocal search for the defect's structures."]}}